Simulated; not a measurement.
{"formula": "Ca3RhP2", "space_group": "Pnma", "property": "plasma frequency and Fermi velocity", "method": {"name": "r²SCAN", "program": "The DFT code and BoltzTraP2 26.3.1", "known_error": "In our tests on 28 metals, its plasma frequencies missed the measured ones by 13% in the median and were mostly too high, most of all in the magnets Fe and FeSn, at 1.7 and 2.6 times the measured."}, "notes": ["BoltzTraP2 interpolated the bands from 1248 irreducible k-points. The sums over the Fermi surface are at 300 K, without spin–orbit coupling. The plasma frequency is Drude's, unscreened. All electrons are taken to have one mean free path λ, which isn't calculated. Correlations that make electrons heavier are left out."], "caution": "Some of these results are doubtful; see the notes after them.", "values": {"plasma_frequency_eV": 2.07, "rms_fermi_velocity_1e5_m_per_s": 3.49, "resistivity_times_mean_free_path_1e-16_ohm_m2": 41.7, "lowest_plasma_frequency_eV": 0.54, "highest_plasma_frequency_eV": 3.45, "resistivity_times_mean_free_path_along_best_axis_1e-16_ohm_m2": 15.7, "resistivity_times_mean_free_path_along_worst_axis_1e-16_ohm_m2": 380}, "structure": {"cell": {"a": 11.277, "b": 4.07, "c": 11.678}, "sites": [["Ca", "4c", 0.0608, 0.25, 0.1203], ["Ca", "4c", 0.2043, 0.25, 0.8038], ["Ca", "4c", 0.3797, 0.25, 0.0513], ["Rh", "4c", 0.1271, 0.25, 0.3604], ["P", "4c", 0.3046, 0.25, 0.483], ["P", "4c", 0.4747, 0.25, 0.8106]], "relaxed_in": "r²SCAN", "starting_structure": "a calculated one from the Alexandria database"}, "ground_state": {"method": "r²SCAN", "program": "dft", "energy_above_hull_meV_per_atom": 65, "magnetic_order": "none"}, "notes_on_the_results": {"notes": ["The plasma frequency is 3.45 eV along b, 0.84 along a and 0.54 along c, with a root mean square of 2.07. On their own k-mesh, these sums have 0.30 states per eV and atom at the Fermi level.", "The resistivity times λ is 15.7 × 10⁻¹⁶ Ω m² along b, 172 along a and 380 along c, with a harmonic mean of 41.7.", "Its free electrons move almost only along one direction. Such a metal often opens a gap by a Peierls distortion, which needs a larger cell or less symmetry than the relaxation allows."]}, "run_times": {"this_property": ["r²SCAN single point with band energies, 10 runs (24 atoms, 90 k-points): from 34 s (bands at 36 k-points) to 1.9 min (bands at 624 k-points) on 16 vCPUs (Intel Xeon), summing to 12 min.", "BoltzTraP2, band interpolation and Boltzmann transport, 5 runs (24 atoms, 8 bands): from 2 s (200 irreducible k-points) to 9 s (1,248 irreducible k-points) on 4 vCPUs (Intel Xeon), summing to 21 s.", "Together these used 3.2 vCPU-hours."]}}